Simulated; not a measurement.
{"subject": "Diffusion of La in place of Hf, with one Hf vacancy, at charge -5, along the (101) twin boundary of HfO2 (monoclinic)", "series": ["Vacancies, alone or with a guest, diffusing along the (101) twin boundary of HfO2 (monoclinic), in which the moving element or its charge changes", "Diffusion of La in place of Hf, with one Hf vacancy, at charge -5, along grain boundaries of HfO2 (monoclinic), in which the boundary changes"], "method": "Plane-wave PAW r²SCAN, at a cutoff of 540 eV, with no spin–orbit coupling, zero-point energy, tunnelling or entropy. The periodic cell has 240 sites and one defect, 9.5 Å from its images. Its size is fixed, as are the atoms at its second boundary, 16.9 Å away. The perfect crystal's cell has 240 sites, and meshes that are about as dense. A learned potential proposed the defect's forms and the hops between them, some of several atoms at once, within about 4.5 Å of the boundary. An optimiser of ours then relaxed on r²SCAN's forces the forms that might be lowest, and the forms and saddles of the lowest routes, aiming at 0.03 eV/Å, on 2 k-points and with a Gaussian smearing of 0.01 eV. Those runs had no spin. For some lesser hop it found only a path that stays under the route's top, and no saddle. Hops in which atoms pass from site to site in a ring round the cell were left out. Each relaxed hop was traced from end to end, in steps that move no atom by more than about 0.7 Å, so a short one may have no points but its ends and its top. No frequencies were calculated. Each energy is a single point on 2 k-points, with a search for lower electronic states, extrapolated from a smearing of 0.01 eV. In the hybrids that search is the program's lighter one. The other methods are such single points on r²SCAN's deciding structures, on 2 k-points, scaled to their own volume of HfO2: HSE06 (510 eV, lengths × 1), DD-PBE0 (510 eV, lengths × 1.001) and PBEsol (510 eV, lengths × 0.9974). Lengths, charges and moments are r²SCAN's. DD-PBE0 is a dielectric-dependent hybrid, whose share of exact exchange, 0.22, is one over r²SCAN's electronic permittivity of the host. The cell's charge is fixed, on a uniform background, with no correction for its images. Levels are means over the k-points, counted from the perfect crystal's valence edge. One with little share near the defect is the host's. The cell's charge bends the bands, and so shifts them by tenths of an eV or more. A route is a chain of hops that carries La on without end, at least partly along the named direction, and its migration barrier is its highest point over that defect's lowest form. A guest and its vacancy or extra atom travel together, within about half the cell's width, so routes on which they part are left out. The perfect crystal's search was also given the hops of a route that a separate search of ours had found. Of the host's atoms only Hf was sent from site to site, so forms and routes with antisites weren't sought, though any that turned up count. They could raise or lower the barrier. Each migration barrier counts from the lowest state in its own cell, so where the boundary binds the mover it can have a higher one than the crystal and still carry more.", "known_errors": "In random cases with a gap, a second search, twice as hard and on another potential, changed the easiest direction's value by 0.14 eV on average (10% of the mean value), and by over 0.1 eV in 2 of 12, and the other direction's by 0.05 eV on average (3% of the mean value), and by over 0.1 eV in 1 of 10. In tests, mostly of metals' grain boundaries, a new search in a cell of about twice the area changed the easiest direction's value by 0.15 eV on average (8% of the mean value), and by over 0.1 eV in 7 of 12, and the other direction's by 0.13 eV on average (6% of the mean value), and by over 0.1 eV in 3 of 11. One ordered boundary or interface at 0 K isn't a real one, which is more disordered and has many routes.", "lab_check": "This sort missed its lab check, of migration barriers in oxides. The mean error of r²SCAN was 2.69 eV for 6 measured activation energies, none in HfO₂ (75% of their size, with all of ours too low). Differences between movers in one oxide were off by 2.33 eV, or 166% of their measured size. A measured one can include the cost of forming the defect, which a migration barrier doesn't.", "clean_boundary": {"method": "r²SCAN", "crystal": "monoclinic", "disorientation_deg": 180.0, "energy_J_m2": 0.624, "excess_volume_A": 0.1, "roomiest_hole_radius_A": 2.08, "roomiest_hole_radius_in_the_bulk_A": 2.03, "repeat_in_coincidence_cells": 1, "found_by": "A search of 1,187 trials on interatomic potentials, ranked by the learned PET-MAD, varied the grains' slide, the boundary's number of atoms and its repeat, at the crystal's composition. r²SCAN relaxed the lowest candidates, and this is the lowest of those that ended soundly, or the simplest that ties with it."}, "gap_of_the_perfect_crystal_eV": {"r²SCAN": 4.59, "HSE06": 5.68, "DD-PBE0": 6.15, "PBEsol": 4.0}, "doubts": ["Some of these results are doubtful; see the notes after them."], "in_the_perfect_crystal": [{"defect": "La in place of Hf, with one Hf vacancy", "searched": {"PET-MAD": {"starts": 73, "forms": 74, "paths": 133}, "r²SCAN": {"forms": 30, "paths": 19, "further_tops_looked_at": 5}}, "forms": [{"form": "A", "La": {"neighbours_A": {"O": [2.19, 2.29, 2.31, 2.46, 2.56, 2.76]}, "next_atom_beyond_those_A": 2.97, "Voronoi_volume_A3": 14.2, "from_the_nearest_Hf_site_A": 0.67, "Bader_charge_e": 2.16}, "emptiest_Hf_site_before_it_was_emptied": {"neighbours_A": {"O": [2.04, 2.05, 2.14, 2.14, 2.16, 2.24, 2.25]}, "next_atom_beyond_those_A": 3.31, "Voronoi_volume_A3": 9.2}, "nearest_atom_to_that_site_now_A": 2.14, "La_to_that_A": 2.68, "host_atoms_well_off_their_sites": 1, "levels": {"r²SCAN": {"highest_filled": {"eV": 0.51, "share_near_the_defect": 0.75}, "lowest_empty": {"eV": 4.63, "share_near_the_defect": 0.01}}, "HSE06": {"highest_filled": {"eV": 0.55, "share_near_the_defect": 0.76}, "lowest_empty": {"eV": 5.73, "share_near_the_defect": 0.01}}}, "over_the_lowest_form_eV": {"r²SCAN": 0.0}}, {"form": "B", "La": {"neighbours_A": {"O": [2.21, 2.27, 2.35, 2.36, 2.49, 2.54, 2.56]}, "next_atom_beyond_those_A": 3.34, "Voronoi_volume_A3": 12.9, "from_the_nearest_Hf_site_A": 0.25, "Bader_charge_e": 2.13}, "emptiest_Hf_site_before_it_was_emptied": {"neighbours_A": {"O": [2.04, 2.05, 2.14, 2.14, 2.16, 2.24, 2.25]}, "next_atom_beyond_those_A": 3.31, "Voronoi_volume_A3": 9.2}, "nearest_atom_to_that_site_now_A": 2.13, "La_to_that_A": 3.21, "levels": {"r²SCAN": {"highest_filled": {"eV": 0.47, "share_near_the_defect": 0.74}, "lowest_empty": {"eV": 4.63, "share_near_the_defect": 0.01}}}, "over_the_lowest_form_eV": {"r²SCAN": 0.73}}, {"form": "C", "La": {"neighbours_A": {"O": [2.26, 2.3, 2.3, 2.36, 2.44, 2.45, 2.51]}, "next_atom_beyond_those_A": 3.26, "Voronoi_volume_A3": 12.5, "from_the_nearest_Hf_site_A": 0.18, "Bader_charge_e": 2.13}, "emptiest_Hf_site_before_it_was_emptied": {"neighbours_A": {"O": [2.04, 2.05, 2.14, 2.14, 2.16, 2.24, 2.25]}, "next_atom_beyond_those_A": 3.31, "Voronoi_volume_A3": 9.2}, "nearest_atom_to_that_site_now_A": 2.17, "La_to_that_A": 3.24, "levels": {"r²SCAN": {"highest_filled": {"eV": 0.53, "share_near_the_defect": 0.72}, "lowest_empty": {"eV": 4.62, "share_near_the_defect": 0.02}}}, "over_the_lowest_form_eV": {"r²SCAN": 0.81}}, {"form": "D", "La": {"neighbours_A": {"O": [2.17, 2.24, 2.37, 2.42, 2.46, 2.48, 2.55]}, "next_atom_beyond_those_A": 3.34, "Voronoi_volume_A3": 12.6, "from_the_nearest_Hf_site_A": 0.2, "Bader_charge_e": 2.1}, "emptiest_Hf_site_before_it_was_emptied": {"neighbours_A": {"O": [2.04, 2.05, 2.14, 2.14, 2.16, 2.24, 2.25]}, "next_atom_beyond_those_A": 3.31, "Voronoi_volume_A3": 9.2}, "nearest_atom_to_that_site_now_A": 2.04, "La_to_that_A": 3.77, "levels": {"r²SCAN": {"highest_filled": {"eV": 0.87, "share_near_the_defect": 0.89}, "lowest_empty": {"eV": 4.63, "share_near_the_defect": 0.01}}}, "over_the_lowest_form_eV": {"r²SCAN": 0.89}}, {"form": "E", "La": {"neighbours_A": {"O": [2.25, 2.28, 2.35, 2.38, 2.5, 2.52, 2.55, 2.57]}, "next_atom_beyond_those_A": 3.39, "Voronoi_volume_A3": 11.9, "from_the_nearest_Hf_site_A": 0.22, "Bader_charge_e": 2.12}, "emptiest_Hf_site_before_it_was_emptied": {"neighbours_A": {"O": [2.04, 2.05, 2.14, 2.14, 2.16, 2.24, 2.25]}, "next_atom_beyond_those_A": 3.31, "Voronoi_volume_A3": 9.2}, "nearest_atom_to_that_site_now_A": 2.09, "La_to_that_A": 3.26, "host_atoms_well_off_their_sites": 2, "levels": {"r²SCAN": {"highest_filled": {"eV": 0.69, "share_near_the_defect": 0.68}, "lowest_empty": {"eV": 4.62, "share_near_the_defect": 0.01}}}, "over_the_lowest_form_eV": {"r²SCAN": 1.74}}], "main_hops": [{"hop": 1, "between_forms": ["B", "C"], "atoms_that_move_A": [["La", 3.03]], "La_at_the_top": {"neighbours_A": {"O": [2.2, 2.23, 2.24]}, "next_atom_beyond_those_A": 2.58, "Voronoi_volume_A3": 14.9, "Bader_charge_e": 2.11}, "levels": {"r²SCAN": {"highest_filled": {"eV": 0.4, "share_near_the_defect": 0.68}, "lowest_empty": {"eV": 4.62, "share_near_the_defect": 0.02}}}, "top_over_its_two_ends_eV": {"r²SCAN": [0.94, 0.86]}, "top_over_the_lowest_form_eV": {"r²SCAN": 1.67}}, {"hop": 2, "between_forms": ["E", "D"], "atoms_that_move_A": [["Hf", 2.62], ["O", 1.3], ["O", 1.08]], "Hf_at_the_top": {"neighbours_A": {"O": [1.92, 1.99, 2.08, 2.12]}, "next_atom_beyond_those_A": 2.44, "Voronoi_volume_A3": 11.3, "Bader_charge_e": 2.69}, "levels": {"r²SCAN": {"highest_filled": {"eV": 0.34, "share_near_the_defect": 0.82}, "lowest_empty": {"eV": 4.63, "share_near_the_defect": 0.04}}, "HSE06": {"highest_filled": {"eV": 0.35, "share_near_the_defect": 0.82}, "lowest_empty": {"eV": 5.73, "share_near_the_defect": 0.04}}}, "top_over_its_two_ends_eV": {"r²SCAN": [1.3, 2.15]}, "top_over_the_lowest_form_eV": {"r²SCAN": 3.04}}], "lowest_route_in_any_direction": {"hops_in_a_repeat": 12, "repeat_A": 5.29, "highest_hop": 2, "migration_barrier_eV": {"r²SCAN": 3.04, "HSE06": 2.99, "DD-PBE0": 2.97, "PBEsol": 2.88}}}], "structures": {"of": "La in place of Hf, with one Hf vacancy, at the boundary, relaxed in r²SCAN", "cell_A": [[5.1817, 7.9432, 0.0], [-5.1817, 7.9432, 0.0], [0.0, 0.0, 33.8204]], "boundary_at_z_A": 16.91, "symbols": "O O O O O O O O O O O O O O O O O O O O O O O O Hf Hf Hf Hf Hf Hf Hf Hf Hf Hf Hf Hf O O O O O O O O O O O O O O O O O O O O O O O O O O O O O O O O O O O O O O O O O O O O O O O O O O O O O O O O O O O O O O O O O O O O O O O O O O O O O O O O O O O O O O O O O O O O O O O O O O O O O O O O O O O O O O O O O O O O O O O O O O O O O O O O O O O O O O O O Hf Hf Hf Hf Hf Hf Hf Hf Hf Hf Hf Hf Hf Hf Hf Hf Hf Hf Hf Hf Hf Hf Hf Hf Hf Hf Hf Hf Hf Hf Hf Hf Hf Hf Hf Hf Hf Hf Hf Hf Hf Hf Hf Hf Hf Hf Hf Hf Hf Hf Hf Hf Hf Hf Hf Hf Hf Hf Hf Hf Hf Hf Hf Hf Hf Hf La", "lowest_form_A": [[1.34, 6.0, 0.19], [4.13, 1.2, 0.31], [3.58, 6.89, 1.5], [1.24, 3.82, 1.57], [3.8, 3.7, 1.83], [1.56, 0.46, 1.91], [1.56, 4.44, 31.91], [3.8, 7.67, 31.99], [1.24, 7.79, 32.25], [3.58, 2.91, 32.32], [4.13, 5.17, 33.51], [1.34, 2.02, 33.63], [1.34, 13.94, 0.19], [4.13, 9.14, 0.31], [3.58, 14.83, 1.5], [1.24, 11.76, 1.57], [3.8, 11.64, 1.83], [1.56, 8.41, 1.91], [1.56, 12.38, 31.91], [3.8, 15.61, 31.99], [1.24, 15.74, 32.25], [3.58, 10.86, 32.32], [4.13, 13.11, 33.51], [1.34, 9.97, 33.63], [2.46, 0.02, 0.13], [4.99, 5.44, 1.63], [0.19, 2.0, 1.74], [0.19, 5.97, 32.08], [4.99, 1.47, 32.19], [2.46, 3.99, 33.69], [2.46, 7.96, 0.13], [4.99, 13.39, 1.63], [0.19, 9.94, 1.74], [0.19, 13.91, 32.08], [4.99, 9.41, 32.19], [2.46, 11.93, 33.69], [4.18, 1.0, 3.1], [1.27, 5.87, 3.13], [3.92, 5.64, 3.63], [0.94, 2.58, 3.67], [3.52, 2.98, 4.76], [1.31, 7.9, 4.8], [3.84, 7.68, 5.28], [1.7, 4.7, 5.33], [4.28, 4.98, 6.43], [1.26, 2.0, 6.46], [3.91, 1.77, 6.94], [0.85, 6.76, 7.01], [3.47, 7.0, 8.09], [1.32, 4.05, 8.13], [3.84, 3.81, 8.62], [1.72, 0.85, 8.67], [4.28, 1.1, 9.76], [1.26, 6.08, 9.8], [3.91, 5.85, 10.3], [0.87, 2.87, 10.32], [3.51, 3.18, 11.44], [1.3, 0.13, 11.45], [3.84, -0.02, 11.98], [1.66, 4.87, 12.0], [4.2, 5.26, 13.16], [1.34, 2.14, 13.04], [3.96, 2.06, 13.66], [0.93, 6.86, 13.66], [3.6, 7.4, 14.85], [1.16, 4.03, 14.74], [3.74, 4.09, 15.34], [1.68, 1.09, 15.38], [1.28, 5.99, 16.24], [4.09, 1.62, 16.66], [4.03, 5.83, 17.12], [0.97, 2.95, 17.22], [1.85, 5.51, 18.6], [3.85, 0.14, 18.57], [1.36, 0.34, 18.74], [3.45, 3.48, 18.7], [0.94, 3.06, 20.07], [4.0, 6.04, 20.16], [1.44, 6.3, 20.96], [4.16, 1.49, 20.64], [1.68, 0.99, 21.76], [3.84, 4.07, 21.84], [1.29, 4.18, 22.36], [3.59, 7.31, 22.38], [0.9, 6.95, 23.52], [3.94, 2.01, 23.5], [1.29, 2.17, 24.02], [4.27, 5.19, 24.04], [1.71, 4.88, 25.15], [3.86, 7.86, 25.19], [1.32, 0.14, 25.7], [3.5, 3.13, 25.72], [0.89, 2.82, 26.82], [3.93, 5.8, 26.86], [1.27, 6.03, 27.36], [4.27, 1.08, 27.38], [1.7, 0.75, 28.5], [3.85, 3.75, 28.54], [1.32, 3.96, 29.04], [3.54, 7.0, 29.06], [0.95, 6.56, 30.16], [3.93, 1.69, 30.19], [1.27, 1.91, 30.7], [4.17, 4.99, 30.72], [4.18, 8.94, 3.1], [1.27, 13.81, 3.13], [3.92, 13.58, 3.63], [0.94, 10.52, 3.67], [3.52, 10.93, 4.76], [1.31, 15.84, 4.8], [3.84, 15.62, 5.28], [1.7, 12.64, 5.33], [4.28, 12.92, 6.43], [1.26, 9.94, 6.46], [3.91, 9.72, 6.95], [0.85, 14.7, 7.01], [3.47, 14.95, 8.09], [1.32, 11.99, 8.12], [3.84, 11.76, 8.62], [1.72, 8.79, 8.67], [4.28, 9.04, 9.76], [1.26, 14.01, 9.79], [3.91, 13.81, 10.29], [0.86, 10.83, 10.32], [3.52, 11.12, 11.45], [1.3, 8.1, 11.46], [3.84, 7.9, 11.96], [1.66, 12.83, 12.01], [4.15, 13.22, 13.11], [1.33, 10.2, 13.01], [3.95, 9.93, 13.66], [0.96, 14.86, 13.71], [3.67, 15.42, 14.87], [1.26, 12.2, 14.94], [3.82, 11.92, 15.25], [1.43, 9.0, 15.19], [1.01, 14.77, 16.56], [3.89, 9.94, 16.8], [3.64, 13.84, 16.8], [1.05, 10.79, 17.19], [1.69, 13.08, 18.45], [3.98, 8.07, 18.64], [1.39, 8.63, 19.07], [3.56, 11.43, 18.89], [0.83, 11.12, 20.1], [3.85, 13.96, 20.31], [1.27, 14.27, 20.64], [4.19, 9.39, 20.66], [1.69, 9.02, 21.82], [3.85, 11.92, 21.85], [1.34, 12.22, 22.33], [3.63, 15.3, 22.36], [0.93, 14.85, 23.48], [3.95, 9.92, 23.53], [1.29, 10.16, 24.04], [4.26, 13.14, 24.04], [1.72, 12.82, 25.15], [3.85, 15.82, 25.19], [1.33, 8.1, 25.72], [3.52, 11.07, 25.72], [0.88, 10.78, 26.82], [3.92, 13.75, 26.87], [1.27, 13.96, 27.36], [4.28, 9.02, 27.38], [1.7, 8.7, 28.5], [3.85, 11.69, 28.54], [1.32, 11.9, 29.04], [3.54, 14.94, 29.06], [0.95, 14.5, 30.16], [3.93, 9.63, 30.19], [1.27, 9.86, 30.7], [4.17, 12.94, 30.72], [2.81, 7.45, 3.36], [2.38, 4.03, 3.45], [4.96, 1.56, 5.02], [0.21, 6.06, 5.13], [2.81, 3.6, 6.71], [2.36, 0.16, 6.82], [4.96, 5.63, 8.4], [0.21, 2.2, 8.49], [2.8, 7.67, 10.07], [2.37, 4.23, 10.18], [4.97, 1.79, 11.75], [0.2, 6.28, 11.86], [2.75, 3.8, 13.45], [2.39, 0.4, 13.56], [4.94, 5.92, 15.2], [0.14, 2.38, 15.34], [2.4, 4.42, 17.05], [4.91, 1.96, 18.67], [2.38, 4.53, 20.21], [2.72, 7.88, 20.39], [0.22, 2.39, 21.92], [4.97, 5.86, 22.04], [2.4, 0.36, 23.59], [2.8, 3.79, 23.72], [0.22, 6.26, 25.31], [4.97, 1.74, 25.41], [2.38, 4.19, 26.99], [2.82, 7.62, 27.1], [0.22, 2.13, 28.68], [4.96, 5.56, 28.78], [2.38, 0.07, 30.36], [2.82, 3.5, 30.44], [2.81, 15.4, 3.36], [2.38, 11.97, 3.45], [4.96, 9.5, 5.02], [0.21, 14.01, 5.14], [2.8, 11.54, 6.71], [2.37, 8.1, 6.82], [4.96, 13.58, 8.39], [0.21, 10.14, 8.49], [2.79, 15.61, 10.08], [2.37, 12.18, 10.18], [4.97, 9.7, 11.75], [0.19, 14.21, 11.9], [2.74, 11.72, 13.44], [2.36, 8.3, 13.55], [4.88, 13.73, 15.09], [0.1, 10.46, 15.34], [2.83, 15.76, 16.81], [2.75, 11.92, 17.1], [0.21, 14.46, 18.55], [4.98, 9.91, 18.7], [2.41, 12.45, 20.3], [2.88, 15.78, 20.34], [0.2, 10.4, 21.9], [5.0, 13.78, 22.03], [2.38, 8.31, 23.64], [2.83, 11.72, 23.73], [0.23, 14.18, 25.31], [4.98, 9.67, 25.41], [2.38, 12.13, 26.99], [2.82, 15.57, 27.09], [0.22, 10.07, 28.68], [4.96, 13.51, 28.78], [2.38, 8.01, 30.36], [2.82, 11.44, 30.44], [2.33, 7.87, 17.02]], "top_of_the_easiest_route_A": [[1.34, 6.0, 0.19], [4.13, 1.2, 0.31], [3.58, 6.89, 1.5], [1.24, 3.82, 1.57], [3.8, 3.7, 1.83], [1.56, 0.46, 1.91], [1.56, 4.44, 31.91], [3.8, 7.67, 31.99], [1.24, 7.79, 32.25], [3.58, 2.91, 32.32], [4.13, 5.17, 33.51], [1.34, 2.02, 33.63], [1.34, 13.94, 0.19], [4.13, 9.14, 0.31], [3.58, 14.83, 1.5], [1.24, 11.76, 1.57], [3.8, 11.64, 1.83], [1.56, 8.41, 1.91], [1.56, 12.38, 31.91], [3.8, 15.61, 31.99], [1.24, 15.74, 32.25], [3.58, 10.86, 32.32], [4.13, 13.11, 33.51], [1.34, 9.97, 33.63], [2.46, 0.02, 0.13], [4.99, 5.44, 1.63], [0.19, 2.0, 1.74], [0.19, 5.97, 32.08], [4.99, 1.47, 32.19], [2.46, 3.99, 33.69], [2.46, 7.96, 0.13], [4.99, 13.39, 1.63], [0.19, 9.94, 1.74], [0.19, 13.91, 32.08], [4.99, 9.41, 32.19], [2.46, 11.93, 33.69], [4.17, 1.02, 3.1], [1.27, 5.88, 3.12], [3.93, 5.66, 3.63], [0.94, 2.59, 3.66], [3.54, 3.03, 4.77], [1.31, 7.93, 4.78], [3.84, 7.72, 5.29], [1.69, 4.73, 5.32], [4.26, 5.06, 6.45], [1.25, 2.07, 6.45], [3.92, 1.84, 6.96], [0.88, 6.8, 7.01], [3.5, 7.11, 8.12], [1.31, 4.15, 8.12], [3.83, 3.88, 8.65], [1.7, 0.92, 8.65], [4.26, 1.22, 9.8], [1.27, 6.18, 9.85], [3.93, 5.95, 10.31], [0.89, 2.95, 10.29], [3.45, 3.26, 11.48], [1.29, 0.26, 11.42], [3.89, 0.12, 12.06], [1.51, 4.87, 12.06], [3.98, 5.33, 13.09], [1.3, 2.21, 13.07], [3.96, 2.26, 13.75], [1.04, 6.84, 13.78], [3.64, 7.84, 14.82], [1.29, 4.19, 15.18], [3.72, 4.47, 15.46], [2.09, 1.39, 15.3], [1.56, 6.56, 16.67], [3.93, 2.06, 16.83], [4.13, 5.23, 17.72], [1.26, 2.19, 17.45], [1.56, 4.78, 18.52], [3.91, 0.03, 18.42], [1.38, 0.21, 19.05], [3.45, 3.11, 19.07], [0.86, 2.9, 20.18], [3.95, 5.9, 20.27], [1.33, 6.13, 20.66], [4.32, 1.19, 20.72], [1.76, 0.92, 21.81], [3.86, 3.87, 21.89], [1.34, 4.11, 22.35], [3.49, 7.08, 22.42], [0.86, 6.86, 23.47], [3.94, 1.85, 23.53], [1.27, 2.08, 24.02], [4.32, 5.03, 24.09], [1.76, 4.82, 25.14], [3.86, 7.77, 25.2], [1.34, 0.07, 25.7], [3.46, 3.0, 25.74], [0.86, 2.79, 26.81], [3.93, 5.74, 26.87], [1.27, 5.97, 27.35], [4.31, 0.99, 27.39], [1.72, 0.73, 28.49], [3.85, 3.7, 28.54], [1.32, 3.93, 29.02], [3.52, 6.95, 29.06], [0.95, 6.55, 30.15], [3.93, 1.66, 30.19], [1.27, 1.89, 30.68], [4.18, 4.97, 30.71], [4.16, 8.97, 3.1], [1.27, 13.83, 3.12], [3.93, 13.6, 3.63], [0.95, 10.53, 3.66], [3.54, 10.98, 4.76], [1.31, 15.88, 4.78], [3.84, 15.67, 5.28], [1.69, 12.67, 5.32], [4.26, 13.0, 6.44], [1.26, 9.98, 6.46], [3.91, 9.79, 6.95], [0.86, 14.75, 6.99], [3.51, 15.06, 8.09], [1.3, 12.03, 8.1], [3.83, 11.87, 8.63], [1.69, 8.84, 8.7], [4.23, 9.19, 9.76], [1.34, 14.12, 9.67], [3.93, 13.96, 10.34], [0.88, 10.93, 10.34], [3.61, 11.41, 11.42], [1.29, 8.21, 11.56], [3.82, 8.02, 11.96], [1.63, 13.02, 12.03], [4.12, 13.49, 13.26], [1.23, 10.44, 13.07], [3.71, 10.09, 13.42], [0.97, 15.14, 13.79], [3.51, 15.26, 15.32], [1.52, 12.12, 15.18], [3.9, 12.02, 15.23], [1.21, 9.06, 15.23], [0.54, 15.21, 16.79], [3.74, 10.07, 17.05], [4.31, 13.46, 17.19], [1.05, 10.8, 17.35], [1.87, 13.15, 18.42], [3.84, 7.82, 18.49], [1.24, 8.22, 19.05], [3.6, 11.34, 19.06], [0.9, 10.99, 20.13], [4.02, 13.93, 20.16], [1.29, 14.11, 20.72], [4.25, 9.1, 20.7], [1.75, 8.89, 21.8], [3.86, 11.86, 21.86], [1.34, 12.09, 22.38], [3.49, 15.0, 22.39], [0.85, 14.81, 23.49], [3.93, 9.81, 23.53], [1.27, 10.05, 24.02], [4.33, 12.98, 24.06], [1.76, 12.78, 25.15], [3.86, 15.7, 25.2], [1.34, 8.01, 25.68], [3.47, 10.95, 25.73], [0.86, 10.74, 26.81], [3.93, 13.68, 26.87], [1.27, 13.91, 27.36], [4.3, 8.93, 27.39], [1.72, 8.67, 28.48], [3.85, 11.64, 28.54], [1.32, 11.87, 29.02], [3.52, 14.89, 29.06], [0.95, 14.5, 30.15], [3.93, 9.61, 30.19], [1.27, 9.84, 30.68], [4.18, 12.91, 30.71], [2.81, 7.47, 3.38], [2.37, 4.04, 3.47], [4.96, 1.59, 5.04], [0.21, 6.1, 5.15], [2.81, 3.66, 6.74], [2.36, 0.22, 6.83], [4.97, 5.71, 8.44], [0.21, 2.3, 8.48], [2.82, 7.75, 10.12], [2.37, 4.34, 10.23], [4.93, 1.97, 11.77], [0.2, 6.39, 11.92], [2.67, 3.93, 13.58], [2.5, 0.43, 13.6], [3.58, 6.67, 16.36], [2.66, 3.72, 17.1], [0.36, 6.4, 18.48], [5.06, 1.88, 18.66], [2.37, 4.24, 20.31], [2.77, 7.72, 20.36], [0.22, 2.24, 21.96], [4.97, 5.7, 22.11], [2.4, 0.24, 23.64], [2.82, 3.66, 23.76], [0.22, 6.16, 25.32], [4.98, 1.64, 25.43], [2.38, 4.13, 27.01], [2.82, 7.56, 27.11], [0.22, 2.09, 28.69], [4.96, 5.52, 28.8], [2.38, 0.05, 30.37], [2.81, 3.48, 30.46], [2.81, 15.41, 3.38], [2.37, 11.99, 3.47], [4.95, 9.54, 5.03], [0.2, 14.05, 5.15], [2.8, 11.6, 6.73], [2.37, 8.16, 6.85], [4.96, 13.67, 8.43], [0.2, 10.21, 8.52], [2.75, 15.72, 10.1], [2.35, 12.33, 10.2], [4.96, 9.83, 11.71], [0.09, 14.36, 12.2], [2.75, 11.94, 13.44], [2.2, 8.54, 13.6], [5.06, 13.76, 15.22], [0.16, 10.67, 15.35], [2.42, 16.17, 16.9], [2.79, 11.86, 17.0], [0.25, 14.3, 18.76], [4.88, 9.74, 18.71], [2.44, 12.32, 20.28], [2.88, 15.71, 20.37], [0.24, 10.24, 21.96], [5.0, 13.66, 22.05], [2.39, 8.2, 23.64], [2.82, 11.63, 23.75], [0.22, 14.11, 25.34], [4.97, 9.59, 25.43], [2.38, 12.07, 27.01], [2.82, 15.5, 27.11], [0.22, 10.03, 28.69], [4.96, 13.47, 28.8], [2.38, 8.0, 30.37], [2.81, 11.42, 30.46], [-0.08, 1.96, 15.24]]}, "notes_on_the_results": {"doubts": ["The migration barrier along [010] may be too high, as a route that might be lower wasn't finished."]}, "run_times": ["search for forms and paths on the learned potential PET-MAD, 2 runs (239 atoms): 3 to 12,305 s each on 16 vCPUs (AMD EPYC, AMD EPYC 9755).", "r²SCAN relaxations of forms, paths and saddles in the DFT code, 74 runs (239 atoms): 12 to 557 s each on one H100.", "search for forms and paths on the learned potential PET-MAD, 20 runs (239 atoms): 2 to 13,161 s each on 8 vCPUs (AMD EPYC, AMD EPYC 9755, Intel Xeon).", "r²SCAN single point, with a search for lower electronic states, in the DFT code, 15 runs (239 to 240 atoms): 27 to 38 s each on one H100.", "HSE06 stresses of the perfect crystal, for its lattice, in the DFT code (12 atoms): 42 s on 16 vCPUs (AMD EPYC).", "HSE06 single point, with a search for lower electronic states, in the DFT code, 5 runs (239 to 240 atoms): 80 to 89 s each on one H100.", "r²SCAN electronic permittivity of the perfect crystal (12 atoms): 29 s on 16 vCPUs (AMD EPYC).", "DD-PBE0 stresses of the perfect crystal, for its lattice, in the DFT code (12 atoms): 34 s on 16 vCPUs (AMD EPYC).", "DD-PBE0 single point, with a search for lower electronic states, in the DFT code, 3 runs (239 atoms): 92 to 94 s each on one H100.", "PBEsol stresses of the perfect crystal, for its lattice, in the DFT code (12 atoms): 10 s on 16 vCPUs (AMD EPYC).", "PBEsol single point, with a search for lower electronic states, in the DFT code, 4 runs (239 to 240 atoms): 17 to 34 s each on one H100.", "DD-PBE0 single point, with a search for lower electronic states, in the DFT code, 3 runs (239 to 240 atoms): 86 to 99 s each on one H200.", "r²SCAN band edges of the perfect crystal (12 atoms): 5 s on 16 vCPUs (AMD EPYC).", "HSE06 band edges of the perfect crystal (12 atoms): 14 s on 16 vCPUs (AMD EPYC).", "DD-PBE0 band edges of the perfect crystal (12 atoms): 16 s on 16 vCPUs (AMD EPYC).", "PBEsol band edges of the perfect crystal (12 atoms): 4 s on 16 vCPUs (AMD EPYC).", "r²SCAN relaxations of forms, paths and saddles in the DFT code, 49 runs (239 atoms): 110 to 3,281 s each on 16 vCPUs (AMD EPYC).", "r²SCAN single point, with a search for lower electronic states, in the DFT code (239 atoms): 28 s on one H200.", "PBEsol single point, with a search for lower electronic states, in the DFT code, 2 runs (239 to 240 atoms): 17 to 21 s each on one H200.", "HSE06 single point, with a search for lower electronic states, in the DFT code (240 atoms): 86 s on one H200."]}